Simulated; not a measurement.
{"material": "amorphous Al₆₀Si₂₂Ti₁₈ oxide", "family": "silicate glasses and oxynitrides", "design": {"base": "Al", "second": "Si", "second_percent": 22, "third": "Ti", "third_percent": 18, "fourth": null, "fourth_percent": 0, "nitrogen": 0}, "nominal_atomic_percent": {"Al": 22.22, "O": 62.96, "Si": 8.15, "Ti": 6.67}, "method": "One cell of this glass, which learned potentials quenched from the melt and DFT then relaxed. One cell's values scatter about the glass's. Springs kept the hot anions from pairing. So fast a quench leaves more disorder than a real glass has, and the composition may really crystallise or unmix. VASP then calculated the cells in r²SCAN+rVV10 at one k-point, without spin. A learned potential proposes how the ions follow a strain or a field, and directions in which it slides are pinned. That can leave one cell's modulus a fifth too high. The moduli are Voigt's averages, an upper bound. Neighbours are counted within 1.32 times the cation's usual distance to its three nearest anions, and their means are over the cations. The mean bond length averages each kind of bond's median. The formation energy is from the elements' crystals and molecules, with no correction. The electrons' responses are plain r²SCAN's. The spectrum is of independent electrons on a finer mesh, with the empty bands raised by HSE06's shift. Tauc's line is fitted where α is 30,000 to 200,000 per cm, and no gap is given where it ends well below the cells' lowest transitions. The index is at 633 nm, from ε∞ in a finite field, with that spectrum's dispersion.", "check_against_measurements": {"summary": "Against measurements on dense films and bulk glasses of oxides and oxynitrides, this method's mean error, and its root-mean-square error in a change, were: density 1% low and 5% (45 cases); Young's modulus 18% low and 21% (29 cases); index 1% high and 3% (34 cases); dielectric constant κ 3% low and 37% (76 cases); Tauc gap 13% low and 23% (31 cases, and 1 with no value). Over amorphous materials of all sorts, they were 1% high and 2% for 50 bond lengths, and 1% high and 13% for 53 coordination numbers. No formation energy or thermal conductivity was compared.", "properties": {"density": {"bar": "met", "least_change_taken_as_resolved": "12%"}, "Young's modulus": {"bar": "missed, with an error in a change of 21% (23% among films), against a bar of 11% and 64% for predicting no change", "least_change_taken_as_resolved": "26%"}, "refractive index": {"bar": "missed, with an error in a change of 4.1% among films, against a bar of 3.5% and 19% for predicting no change", "least_change_taken_as_resolved": "7%"}, "dielectric constant κ": {"bar": "missed, with an error in a change of 37% (45% among films), against a bar of 15% and 90% for predicting no change", "least_change_taken_as_resolved": "45%"}, "Tauc gap": {"bar": "missed, with an error in a change of 23%, against a bar of 9% and 39% for predicting no change", "least_change_taken_as_resolved": "26%"}, "mean bond length": {"bar": "missed, with an error in a change of 2.7% among films, against a bar of 2% and 22% for predicting no change", "least_change_taken_as_resolved": "4%"}, "mean coordination number": {"bar": "missed, with an error in a change of 13% (15% among films), against a bar of 10% and 69% for predicting no change", "least_change_taken_as_resolved": "17%"}}}, "atoms_in_the_cell": {"Al": 22, "O": 63, "Si": 8, "Ti": 7}, "density_g_per_cm3": 3.147, "youngs_modulus_gpa": 115.517, "mean_coordination": 4.514, "mean_bond_length_angstrom": 1.797, "formation_energy_ev_per_atom": -3.147, "bulk_modulus_gpa": 102.811, "shear_modulus_gpa": 43.999, "failures": [], "structure_from_the_learned_potential": {"cubic_cell_side_angstrom": 10.456, "positions_angstrom": {"Al": [[3.052, 1.951, 0.95], [6.757, 1.37, 4.379], [1.242, 3.669, 2.993], [4.386, 6.629, 6.285], [9.417, 3.965, 0.646], [1.589, 7.304, 7.63], [1.654, 9.773, 5.2], [1.442, 5.789, 0.807], [7.174, 5.771, 1.961], [5.56, 8.971, 4.482], [3.895, 0.994, 5.506], [6.297, 7.5, 9.987], [9.892, 0.563, 6.988], [1.257, 8.706, 10.422], [0.119, 7.83, 3.441], [0.42, 1.04, 0.879], [8.264, 1.019, 10.371], [9.232, 6.918, 9.898], [1.413, 2.253, 8.613], [2.579, 10.31, 8.091], [6.501, 2.905, 1.429], [9.811, 7.805, 6.419]], "O": [[0.413, 4.517, 1.571], [2.234, 5.472, 9.755], [5.607, 8.738, 0.686], [0.387, 7.162, 0.322], [2.788, 3.329, 2.08], [10.223, 7.0, 8.163], [9.441, 8.208, 2.162], [7.954, 10.13, 1.009], [5.223, 4.068, 1.245], [6.38, 1.778, 2.748], [2.886, 0.549, 4.138], [3.021, 1.741, 8.105], [4.616, 6.588, 10.27], [4.736, 8.414, 6.152], [1.055, 5.766, 6.511], [4.294, 2.63, 6.046], [9.477, 5.089, 9.684], [8.579, 0.442, 8.805], [1.889, 0.864, 1.826], [4.277, 8.685, 3.181], [0.179, 10.015, 0.072], [3.315, 6.644, 7.779], [6.659, 7.666, 4.859], [7.826, 4.11, 1.462], [4.263, 0.569, 1.625], [5.493, 0.303, 5.054], [5.362, 5.177, 6.188], [0.7, 6.306, 3.906], [5.002, 3.985, 3.879], [2.878, 6.105, 1.876], [1.424, 9.006, 3.598], [2.851, 10.302, 6.366], [8.327, 4.188, 7.349], [1.544, 2.151, 10.344], [6.668, 9.611, 3.074], [0.84, 0.701, 7.985], [9.238, 8.226, 4.608], [9.465, 2.179, 0.465], [2.078, 4.267, 4.387], [8.732, 1.766, 6.598], [2.66, 8.658, 1.103], [4.281, 9.871, 8.462], [1.886, 8.71, 8.765], [4.284, 2.3, 10.207], [8.386, 0.755, 4.236], [10.043, 0.419, 2.562], [6.768, 2.925, 5.449], [6.413, 2.439, 7.989], [6.659, 1.581, 0.284], [9.184, 9.343, 7.052], [4.387, 4.442, 8.62], [0.479, 3.557, 7.96], [10.413, 2.688, 3.657], [6.671, 9.765, 7.472], [0.252, 0.496, 5.282], [8.075, 8.254, 9.262], [3.145, 6.521, 5.075], [7.581, 6.595, 0.436], [8.741, 6.415, 6.107], [5.461, 6.327, 2.343], [5.76, 7.55, 8.303], [1.051, 8.362, 6.22], [8.089, 6.008, 3.424]], "Si": [[8.064, 6.949, 4.714], [3.697, 5.785, 9.168], [7.597, 2.81, 6.968], [1.752, 5.721, 4.995], [5.262, 3.786, 5.438], [9.936, 1.219, 3.994], [8.055, 9.496, 8.224], [5.277, 8.938, 7.639]], "Ti": [[8.555, 9.649, 2.638], [9.926, 4.972, 7.716], [5.989, 0.022, 1.502], [2.833, 9.964, 2.616], [4.613, 2.648, 8.552], [4.232, 7.552, 1.614], [4.133, 4.682, 2.459]]}}, "structure_relaxed_by_dft": {"cubic_cell_side_angstrom": 10.447, "positions_angstrom": {"Al": [[3.047, 1.971, 0.967], [6.746, 1.364, 4.368], [1.236, 3.668, 3.004], [4.381, 6.617, 6.272], [9.418, 3.961, 0.656], [1.583, 7.299, 7.626], [1.661, 9.761, 5.191], [1.448, 5.78, 0.81], [7.161, 5.759, 1.955], [5.544, 8.972, 4.467], [3.889, 0.992, 5.523], [6.299, 7.493, 9.965], [9.893, 0.565, 6.981], [1.251, 8.696, 10.414], [0.125, 7.81, 3.427], [0.426, 1.042, 0.894], [8.264, 1.012, 10.367], [9.223, 6.912, 9.896], [1.426, 2.246, 8.605], [2.581, 10.293, 8.095], [6.505, 2.902, 1.417], [9.801, 7.804, 6.414]], "O": [[0.423, 4.511, 1.571], [2.228, 5.468, 9.742], [5.601, 8.735, 0.674], [0.395, 7.154, 0.329], [2.792, 3.365, 2.087], [10.211, 6.999, 8.169], [9.421, 8.176, 2.152], [7.939, 10.121, 1.013], [5.252, 4.089, 1.225], [6.364, 1.784, 2.74], [2.891, 0.528, 4.149], [3.039, 1.732, 8.107], [4.609, 6.593, 10.253], [4.724, 8.402, 6.136], [1.042, 5.767, 6.524], [4.292, 2.631, 6.043], [9.471, 5.083, 9.69], [8.576, 0.448, 8.794], [1.875, 0.913, 1.876], [4.265, 8.689, 3.17], [0.184, 10.01, 0.086], [3.309, 6.642, 7.764], [6.654, 7.683, 4.843], [7.83, 4.105, 1.466], [4.243, 0.576, 1.613], [5.484, 0.304, 5.054], [5.38, 5.182, 6.181], [0.701, 6.284, 3.901], [4.98, 3.992, 3.873], [2.883, 6.114, 1.87], [1.418, 8.997, 3.586], [2.847, 10.285, 6.372], [8.328, 4.204, 7.333], [1.553, 2.138, 10.336], [6.649, 9.614, 3.064], [0.849, 0.695, 7.981], [9.238, 8.215, 4.593], [9.463, 2.175, 0.476], [2.015, 4.206, 4.453], [8.743, 1.776, 6.585], [2.66, 8.673, 1.094], [4.279, 9.839, 8.469], [1.883, 8.699, 8.761], [4.281, 2.326, 10.217], [8.369, 0.742, 4.233], [10.024, 0.393, 2.56], [6.764, 2.924, 5.44], [6.428, 2.446, 7.991], [6.651, 1.572, 0.275], [9.176, 9.343, 7.036], [4.395, 4.443, 8.601], [0.484, 3.548, 7.962], [10.384, 2.676, 3.621], [6.66, 9.761, 7.459], [0.252, 0.487, 5.273], [8.069, 8.251, 9.255], [3.142, 6.476, 5.064], [7.572, 6.589, 0.435], [8.716, 6.431, 6.109], [5.461, 6.343, 2.338], [5.771, 7.527, 8.277], [1.051, 8.35, 6.21], [8.066, 5.985, 3.428]], "Si": [[8.05, 6.945, 4.707], [3.693, 5.782, 9.151], [7.602, 2.818, 6.955], [1.737, 5.689, 5.008], [5.259, 3.787, 5.433], [9.919, 1.208, 3.99], [8.049, 9.493, 8.211], [5.272, 8.919, 7.626]], "Ti": [[8.544, 9.619, 2.641], [9.928, 4.967, 7.726], [5.98, 0.022, 1.489], [2.826, 9.97, 2.61], [4.622, 2.647, 8.558], [4.225, 7.558, 1.599], [4.157, 4.698, 2.434]]}}, "run_times": ["melt and quench on the learned potential PET-MAD-S 1.6 (with VASP's single points, to correct its pressure), 6 runs (97 to 100 atoms): 6,157 to 6,892 s each on 4 vCPUs (AMD EPYC).", "r²SCAN+rVV10 relaxation in VASP, 6 runs (97 to 100 atoms): 379 to 1,266 s each on 16 vCPUs (AMD EPYC).", "r²SCAN response to a field in VASP, 4 runs (97 to 100 atoms): 1,277 to 1,720 s each on 16 vCPUs (AMD EPYC, Intel Xeon).", "r²SCAN+rVV10 force constants in VASP, 4 runs (97 to 100 atoms): 704 to 968 s each on 16 vCPUs (AMD EPYC).", "r²SCAN+rVV10 elastic constants in VASP, 6 runs (97 to 100 atoms): 664 to 1,671 s each on 16 vCPUs (AMD EPYC).", "HSE06 levels in VASP, 4 runs (97 to 100 atoms): 122 to 237 s each on 16 vCPUs (AMD EPYC).", "r²SCAN optical spectrum in VASP, 4 runs (97 to 100 atoms): 384 to 660 s each on 16 vCPUs (AMD EPYC, Intel Xeon)."]}